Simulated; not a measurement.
{"material": "Cd(0001) on W₂B(101) (CuAl₂ structure)", "family": "metal films on borides", "design": {"metal": "Cd(0001)", "substrate": "W2B(101)"}, "interface": "Cd(0001) on W₂B(101) (CuAl₂ structure)", "metal_structure": "hcp", "model": "A clean film on a clean face, at 0 K. It is strained to a common cell with at least six of its atoms to a layer, and never to a smaller one or a multiple of that, even where the two lattices match, so it usually meets the face at many different sites. The work of adhesion is the work to part them, or twice the metal's surface energy if that is less. The contact angle follows from it by the Young–Dupré equation.", "method": "r²SCAN+rVV10 with PAW at 450 eV, in the DFT code. The learned potential PET-MAD searched for the face's reconstruction and the film's placing, and DFT relaxed the lowest that it found, with the ceramic's lower half held and the film's outer layers rigid. There is no dipole correction. Each material's crystal and surface energy, and an insulator's band edges, were calculated once beforehand, and aren't among this design's timed runs.", "check_against_measurements": {"summary": "The work of adhesion was compared with published wetting, mostly read at second hand (Samsonov 1973, Passerone 2006 and 2007, and others). Nearly all is of liquid drops, whose works were divided by 0.78, the median ratio of the liquids' measured tensions to the calculated surface energies. On 18 pairs, changes were 1.21 J/m² off, against 1.36 for predicting none. All 18 were calculated to wet fully, though 13 were measured at over 90°, perhaps on oxidised faces. Each value is then twice the metal's surface energy, whatever the substrate. With one disputed pair, Cu on TiB₂, the method is no better than predicting no change. The height is unchecked. Those pairs are all on TiB₂, ZrB₂ and HfB₂, so the other borides are unchecked, as are films of Sb, Bi and compounds.", "properties": {"work of adhesion": {"bar": "missed, with an error in a change of 1.21 J/m² where at most 0.45 was allowed, and 55% of signs right where 80% were needed", "least_change_taken_as_resolved": "1.3 J/m²"}}}, "caution": "Some of these results are doubtful; see the notes after them.", "work_of_adhesion_J_per_m2": 0.92, "work_to_part_J_per_m2": 2.49, "work_to_part_before_sides_relax_J_per_m2": 3.1, "work_to_part_by_PET_MAD_J_per_m2": 1.93, "given_back_as_sides_relax_J_per_m2": {"film": 0.44, "ceramic": 0.16}, "contact_angle_degrees": 0, "metal_surface_energy_J_per_m2": 0.46, "ceramic_surface_energy_mean_of_both_faces_J_per_m2": 3.9, "first_layer_above_highest_ceramic_atom_angstrom": 2.1, "first_layer_to_nearest_ceramic_atom": {"Cd–W": {"least_angstrom": 2.81, "mean_angstrom": 2.9, "film_atoms": 8, "film_atoms_near_the_least": 8, "near_means_within_angstrom": 0.35}, "Cd–B": {"least_angstrom": 2.49, "mean_angstrom": 3.12, "film_atoms": 8, "film_atoms_near_the_least": 3, "near_means_within_angstrom": 0.35}}, "in_the_top_angstrom_of_a_cell_of_the_bare_face": "2 W and 1 B", "area_angstrom2": 60.8, "film_principal_strains": [0.0654, -0.0652], "angle_as_laid_between_film_shortest_in_plane_bond_and_face_shortest_repeat_degrees": 10.4, "k_mesh": [5, 3, 1], "crystals": ["W₂B is indexed in I4/mcm, with a = 5.551 Å, c = 4.748 Å, as DFT relaxed it. It started from the Crystallography Open Database's entry 1511333, which PET-MAD relaxed first."], "structure_relaxed_by_PET_MAD": {"cell_angstrom": [[3.358, 4.42, 0.0], [-10.403, 4.42, 0.0], [0.0, 0.0, 31.235]], "elements": ["W", "W", "W", "B", "B", "B", "W", "W", "W", "W", "W", "W", "B", "B", "B", "W", "W", "W", "W", "W", "W", "B", "B", "B", "W", "W", "W", "W", "W", "W", "B", "B", "B", "W", "W", "W", "W", "W", "W", "B", "B", "B", "W", "W", "W", "W", "W", "W", "B", "B", "B", "W", "W", "W", "Cd", "Cd", "Cd", "Cd", "Cd", "Cd", "Cd", "Cd", "Cd", "Cd", "Cd", "Cd", "Cd", "Cd", "Cd", "Cd", "Cd", "Cd", "Cd", "Cd", "Cd", "Cd", "Cd", "Cd", "Cd", "Cd", "Cd", "Cd", "Cd", "Cd", "Cd", "Cd"], "positions_angstrom": [[-6.668, 3.834, 5.5], [2.507, 3.834, 5.5], [-2.08, 3.834, 5.5], [-5.526, 7.701, 5.567], [0.29, 3.282, 5.567], [-4.297, 3.282, 5.567], [-4.447, 5.588, 5.92], [-9.034, 5.588, 5.92], [0.141, 5.588, 5.92], [-2.14, 6.293, 7.037], [-6.728, 6.293, 7.037], [-0.912, 1.873, 7.037], [-6.781, 8.662, 7.468], [-0.965, 4.243, 7.468], [-5.552, 4.243, 7.468], [-7.834, 3.646, 7.722], [1.34, 3.646, 7.722], [-3.247, 3.646, 7.722], [-4.463, 5.702, 8.917], [-9.05, 5.702, 8.917], [0.125, 5.702, 8.917], [-2.171, 5.136, 9.205], [-6.758, 5.136, 9.205], [-0.942, 0.716, 9.205], [-5.606, 3.076, 9.494], [-6.834, 7.495, 9.494], [-1.018, 3.076, 9.494], [-7.907, 3.682, 10.762], [1.27, 3.682, 10.743], [-3.323, 3.681, 10.746], [-3.356, 6.015, 10.978], [-7.942, 6.025, 10.99], [-2.124, 1.604, 10.968], [-5.658, 5.496, 11.336], [0.159, 1.069, 11.327], [-1.078, 5.496, 11.323], [-5.726, 3.113, 12.501], [-6.939, 7.541, 12.532], [-1.129, 3.128, 12.493], [-4.707, 7.022, 12.952], [1.141, 2.609, 12.9], [-3.485, 2.597, 12.905], [-3.45, 4.948, 13.153], [-8.016, 4.971, 13.155], [1.127, 4.967, 13.117], [-5.746, 5.473, 14.409], [0.053, 1.144, 14.338], [-1.18, 5.52, 14.408], [-5.723, 7.813, 14.448], [0.094, 3.433, 14.425], [-4.504, 3.398, 14.47], [-6.782, 2.904, 14.872], [-8.069, 7.479, 14.9], [-2.22, 2.865, 14.837], [-8.203, 7.253, 17.97], [-4.924, 9.444, 16.301], [-8.182, 9.854, 16.951], [-10.897, 11.068, 17.191], [-15.922, 11.166, 17.035], [-7.333, 12.613, 16.878], [-10.222, 13.855, 16.623], [-13.161, 12.71, 17.623], [-5.761, 8.263, 19.554], [-4.051, 10.379, 20.396], [-7.161, 10.988, 19.682], [-10.13, 11.565, 20.189], [-13.224, 12.026, 20.423], [-8.877, 8.852, 20.366], [-11.826, 9.35, 19.564], [-11.446, 14.212, 19.62], [-6.055, 6.656, 22.95], [-4.376, 8.866, 22.95], [-7.396, 9.418, 22.95], [-10.417, 9.971, 22.95], [-13.438, 10.523, 22.95], [-5.717, 11.628, 22.95], [-8.738, 12.18, 22.95], [-11.758, 12.733, 22.95], [-4.488, 7.208, 25.736], [-2.809, 9.418, 25.736], [-5.83, 9.971, 25.736], [-8.85, 10.523, 25.736], [-11.871, 11.076, 25.736], [-7.509, 7.761, 25.736], [-10.53, 8.313, 25.736], [-10.192, 13.285, 25.736]]}, "structure_relaxed_by_DFT": {"cell_angstrom": [[3.358, 4.42, 0.0], [-10.403, 4.42, 0.0], [0.0, 0.0, 31.235]], "elements": ["W", "W", "W", "B", "B", "B", "W", "W", "W", "W", "W", "W", "B", "B", "B", "W", "W", "W", "W", "W", "W", "B", "B", "B", "W", "W", "W", "W", "W", "W", "B", "B", "B", "W", "W", "W", "W", "W", "W", "B", "B", "B", "W", "W", "W", "W", "W", "W", "B", "B", "B", "W", "W", "W", "Cd", "Cd", "Cd", "Cd", "Cd", "Cd", "Cd", "Cd", "Cd", "Cd", "Cd", "Cd", "Cd", "Cd", "Cd", "Cd", "Cd", "Cd", "Cd", "Cd", "Cd", "Cd", "Cd", "Cd", "Cd", "Cd", "Cd", "Cd", "Cd", "Cd", "Cd", "Cd"], "positions_angstrom": [[-6.668, 3.834, 5.5], [2.507, 3.834, 5.5], [-2.08, 3.834, 5.5], [-5.526, 7.701, 5.567], [0.29, 3.282, 5.567], [-4.297, 3.282, 5.567], [-4.447, 5.588, 5.92], [-9.034, 5.588, 5.92], [0.141, 5.588, 5.92], [-2.14, 6.293, 7.037], [-6.728, 6.293, 7.037], [-0.912, 1.873, 7.037], [-6.781, 8.662, 7.468], [-0.965, 4.243, 7.468], [-5.552, 4.243, 7.468], [-7.834, 3.646, 7.722], [1.34, 3.646, 7.722], [-3.247, 3.646, 7.722], [-4.463, 5.702, 8.917], [-9.05, 5.702, 8.917], [0.125, 5.702, 8.917], [-2.171, 5.136, 9.205], [-6.758, 5.136, 9.205], [-0.942, 0.716, 9.205], [-5.606, 3.076, 9.494], [-6.834, 7.495, 9.494], [-1.018, 3.076, 9.494], [-7.91, 3.682, 10.764], [1.272, 3.683, 10.742], [-3.324, 3.688, 10.751], [-3.357, 6.014, 10.972], [-7.938, 6.016, 10.968], [-2.121, 1.599, 10.95], [-5.66, 5.516, 11.33], [0.157, 1.097, 11.322], [-1.08, 5.519, 11.316], [-5.723, 3.116, 12.49], [-6.948, 7.546, 12.503], [-1.131, 3.136, 12.471], [-4.709, 7.049, 12.963], [1.136, 2.645, 12.91], [-3.486, 2.62, 12.921], [-3.456, 4.957, 13.148], [-8.018, 4.993, 13.136], [1.127, 4.992, 13.095], [-5.752, 5.463, 14.376], [0.048, 1.126, 14.297], [-1.172, 5.503, 14.368], [-5.746, 7.81, 14.44], [0.099, 3.419, 14.393], [-4.504, 3.38, 14.456], [-6.786, 2.933, 14.854], [-8.073, 7.508, 14.886], [-2.23, 2.911, 14.828], [-8.158, 7.261, 17.874], [-4.94, 9.462, 16.223], [-8.216, 9.854, 16.881], [-10.929, 11.054, 17.117], [-15.873, 11.228, 16.958], [-7.324, 12.58, 16.83], [-10.205, 13.882, 16.585], [-13.082, 12.825, 17.452], [-5.726, 8.231, 19.525], [-4.021, 10.368, 20.243], [-7.125, 10.991, 19.6], [-10.116, 11.585, 20.111], [-13.199, 12.028, 20.239], [-8.851, 8.87, 20.206], [-11.789, 9.368, 19.599], [-11.413, 14.19, 19.561], [-6.062, 6.682, 22.731], [-4.383, 8.892, 22.731], [-7.404, 9.444, 22.731], [-10.424, 9.996, 22.731], [-13.445, 10.549, 22.731], [-5.724, 11.654, 22.731], [-8.745, 12.206, 22.731], [-11.766, 12.759, 22.731], [-4.496, 7.234, 25.517], [-2.817, 9.444, 25.517], [-5.837, 9.996, 25.517], [-8.858, 10.549, 25.517], [-11.878, 11.101, 25.517], [-7.516, 7.787, 25.517], [-10.537, 8.339, 25.517], [-10.199, 13.311, 25.517]]}, "work_of_adhesion_is_capped": "The calculated work to part is larger than the metal's own work of cohesion, so the work of adhesion is the latter. The work to part is the interface's, and a margin of under about 0.1 J/m² doesn't settle which would break first.", "notes_on_the_results": {"warnings": ["The first layer's atoms have moved sideways against one another by 0.8 Å in rms, so that layer has turned or rearranged under the rest of the film, and the results are for that structure. In PET-MAD this placing takes 1.93 J/m² to part, against a median of 1.91 for all 16."]}, "run_times": ["search of a film's placings with PET-MAD (86 atoms): 113 s on 16 vCPUs (AMD EPYC).", "r²SCAN+rVV10 relaxation of a slab, 5 runs (32 to 86 atoms): 70 to 625 s each on 16 vCPUs (AMD EPYC, Intel Xeon)."]}